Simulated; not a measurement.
{"formula": "AgMg2GaTe4", "space_group": "I-42m", "property": "Seebeck coefficient against doping and temperature", "of": {"carriers": "holes"}, "method": {"name": "Boltzmann equation at a constant relaxation time, on HSE06's bands with spin–orbit coupling, as our own script fitted them to its levels and r²SCAN's", "program": "The DFT code and BoltzTraP2 26.3.1"}, "notes": ["BoltzTraP2 interpolated the bands from 145 k-points that symmetry leaves distinct, and misses further points near the edges by about 2 meV.", "Each mass is that of one parabolic band with as many holes and the same conductivity or Seebeck coefficient.", "The values without an axis are for grains of all orientations side by side.", "While one sign of carrier conducts, the coefficient depends on how the relaxation time changes with energy, and not on its length. The second set of values has scattering in proportion to the density of states, which in doped crystals missed measurements by more, nearly always falling short, and sometimes had the wrong sign.", "The highest power factor is sought among the dopings of 10¹⁷ to 10²¹ per cm³ that give the coefficient the carriers' own sign, and leave the Fermi level within 0.5 eV of the gap.", "Doping only moves the Fermi level in the static crystal's bands, which is crude at 10²¹ per cm³. Phonon drag and polarons are left out, and whether the crystal can be so doped or so heated isn't calculated.", "The remaining notes are on the crystal's structure and ground state.", "r²SCAN+rVV10 puts Cu's and Ag's filled d levels too high, so such a compound's gap is typically 0.6 to 1.1 eV too narrow, and can close.", "With spin–orbit coupling a gap in r²SCAN+rVV10 is usually too narrow, so it needn't be nearer the real one than the gap without."], "caution": "Some of these results are doubtful; see the notes after them.", "structure": {"cell": {"a": 6.403, "c": 12.398}, "sites": [["Ag", "2a", 0, 0, 0], ["Mg", "4d", 0, 0.5, 0.25], ["Ga", "2b", 0, 0, 0.5], ["Te", "8i", 0.2383, 0.2383, 0.3792]], "relaxed_in": "r²SCAN+rVV10", "starting_structure": "a calculated one from the Alexandria database"}, "values": {"net_doping_per_cm3": [1e+18, 1e+19, 1e+20, 1e+21], "seebeck_coefficient_microvolt_per_K": {"300 K": [466, 280, 132, 40], "600 K": [592, 396, 213, 76], "900 K": [656, 459, 267, 105]}, "seebeck_coefficient_with_scattering_by_density_of_states_microvolt_per_K": {"300 K": [356, 175, 71, 7], "600 K": [491, 298, 133, 20], "900 K": [564, 368, 184, 38]}, "seebeck_coefficient_by_axis_microvolt_per_K": {"a": {"300 K": [482, 293, 134, 38], "600 K": [597, 400, 214, 73], "900 K": [656, 459, 266, 101]}, "c": {"300 K": [440, 256, 126, 43], "600 K": [583, 388, 212, 82], "900 K": [657, 460, 270, 112]}}, "conductivity_over_relaxation_time_1e18_per_ohm_m_s": {"300 K": [0.042, 0.41, 3.8, 29], "600 K": [0.037, 0.37, 3.5, 28], "900 K": [0.032, 0.32, 3.1, 25]}, "conductivity_over_relaxation_time_by_axis_1e18_per_ohm_m_s": {"a": {"300 K": [0.039, 0.39, 3.9, 30], "600 K": [0.037, 0.37, 3.6, 28], "900 K": [0.033, 0.33, 3.2, 25]}, "c": {"300 K": [0.049, 0.45, 3.6, 29], "600 K": [0.037, 0.36, 3.4, 27], "900 K": [0.032, 0.32, 3.0, 25]}}, "fermi_level_below_the_valence_band_top_eV": {"300 K": [-0.07, 0.0, 0.09, 0.3], "600 K": [-0.21, -0.09, 0.05, 0.28], "900 K": [-0.38, -0.2, -0.01, 0.25]}, "conductivity_mass_in_electron_masses": {"300 K": [0.67, 0.69, 0.74, 0.96], "600 K": [0.76, 0.77, 0.8, 1.0], "900 K": [0.87, 0.87, 0.9, 1.1]}, "seebeck_mass_in_electron_masses": {"300 K": [0.81, 0.86, 1.1, 1.3], "600 K": [1.1, 1.1, 1.2, 1.3], "900 K": [1.2, 1.2, 1.2, 1.3]}, "highest_power_factor_over_relaxation_time_1e10_W_per_m_K2_s": {"300 K": 6.7, "600 K": 19, "900 K": 31}, "doping_at_that_power_factor_per_cm3": {"300 K": 2e+20, "600 K": 3e+20, "900 K": 5e+20}, "seebeck_coefficient_at_that_power_factor_microvolt_per_K": {"300 K": 109, "600 K": 131, "900 K": 153}, "gap_of_these_bands_eV": 1.96}, "ground_state": {"method": "r²SCAN+rVV10", "program": "dft", "energy_above_hull_meV_per_atom": 15, "magnetic_order": "none"}, "notes_on_the_results": {"notes": ["The bands are r²SCAN's, corrected by a fit to HSE06's own levels at 35 k-points. Near the edges the fit misses a point that is left out of it by about 1 meV, on average.", "The bands have a gap of 1.96 eV, against a gap of 1.58 eV in r²SCAN with spin–orbit coupling.", "Within 0.3 eV of their top, the valence bands have maxima at Γ (one valley) and at Γ (one valley, 0.07 eV lower)."], "on_the_method": {"known_error": "In our only tests with gaps over 1 eV in r²SCAN, on three oxides and TiCoSb, whose gaps reach 2.2 eV, it fell short of all 14 measured coefficients, typically by a third."}}, "run_times": {"this_property": ["r²SCAN single point, 2 runs (8 atoms): 10 s (36 k-points) and 12 s (147 k-points) on 4 vCPUs (AMD EPYC).", "r²SCAN single point with band energies, 2 runs (8 atoms, 36 k-points): 8 s (bands at 3 k-points) and 14 s (bands at 39 k-points) on 4 vCPUs (AMD EPYC).", "r²SCAN+SOC single point with band energies, 4 runs (8 atoms, 36 k-points): from 15 s (bands at 20 k-points) to 48 s (bands at 91 k-points) on 16 vCPUs (AMD EPYC), summing to 1.9 min.", "r²SCAN+SOC single point with band energies, 2 runs (8 atoms, 36 k-points, bands at 5 k-points): 23 to 24 s each on 4 vCPUs (AMD EPYC).", "Gaussian-process model of a hybrid's correction to the bands, 3 runs: 1 to 2 s each on 4 vCPUs (AMD EPYC), summing to 4 s.", "HSE06+SOC single point with band energies, 2 runs (8 atoms, 16 k-points, light settings): 3.0 min (bands at 12 k-points) and 4.7 min (bands at 18 k-points) on 16 vCPUs (AMD EPYC).", "BoltzTraP2, band interpolation and Boltzmann transport (8 atoms, 12 bands, 145 irreducible k-points): 9 s on 4 vCPUs (AMD EPYC).", "BoltzTraP2, band interpolation and search for valleys (8 atoms, 12 bands, 145 irreducible k-points): 8 s on 4 vCPUs (AMD EPYC).", "Together these used 2.7 vCPU-hours."]}}